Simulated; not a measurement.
{"formula": "MgSnO3", "space_group": "R-3", "property": "point defect", "of": {"defect": "Sn on Mg's site"}, "method": {"name": "r²SCAN supercell at one k-point, searched from several starting structures in PBEsol, relaxed in VASP, given its energies by single points in our DFT code, corrected for its size, and set against HSE06's band edges", "program": "VASP 6.6.1 for the supercells' structures, with our DFT code for their energies, our DFT code for the band edges and the permittivity, and pydefect 0.10.1 for the correction", "known_error": "This sort of defect wasn't checked systematically, but donors' levels deeper than 0.1 eV were 0.4 eV from measured ones on average, and anion vacancies' 0.6 eV; formation energies were 0.5 eV off for Schottky and Frenkel pairs, nearly all in halides, and a like calculation of neutral oxygen vacancies was 0.8 eV off. All those tests but the oxygen vacancies' had VASP's energies for the supercells, and not our DFT code's. The cells weren't relaxed again in our DFT code, which would usually change the energies only slightly."}, "notes": ["Charges from +2 to 0 were calculated, in a supercell of 80 atoms whose images lie 10.5 Å apart. There, at one mean-value k-point, away from Γ, VASP relaxed eleven defect structures with PBEsol, and then, with r²SCAN, the best at each charge that the defect held. A relaxation stops, often at its first step in the second functional, once it is predicted to gain under 4 meV more in the first or 8 meV in the second, and that gain is counted. One that runs out of steps may have up to 50 meV left. The size correction (after Kumagai and Oba) uses a static permittivity of 9.7 to 10.4 by axis.", "The remaining notes are on the crystal's structure and ground state.", "The gap in r²SCAN is typically 20 to 30% too narrow, by our tests."], "caution": "Some of these results are doubtful; see the notes after them.", "structure": {"cell": {"a": 5.265, "c": 14.102}, "sites": [["Mg", "6c", 0, 0, 0.1435], ["Sn", "6c", 0, 0, 0.3523], ["O", "18f", 0.0056, 0.3031, 0.2512]], "relaxed_in": "r²SCAN", "starting_structure": "a calculated one from the Materials Project"}, "values": {"host_band_gap_eV": 4.51, "stable_charges": [2, 1], "further_charges_may_be_stable": true, "transition_levels": [{"charges": "+2/+1", "above_valence_band_eV": null, "below_conduction_band_eV": null}], "formation_energy_with_fermi_level_at_valence_band_top_eV": {"+2": -5.89, "+1": null}, "formation_energy_with_fermi_level_in_mid_gap_eV": -1.38, "growth_for_these_energies": {"favours_the_defect": "most", "chemical_potentials_from_elements_at_0_K_eV": {"Sn": 0.0, "Mg": -3.18}, "in_equilibrium_with": ["the phases into which the crystal would decompose, in its place", "elemental Sn", "solid SnO₂ from the Materials Project", "solid Mg₂SnO₄ from Alexandria"]}, "opposite_growth": {"chemical_potentials_from_elements_at_0_K_eV": {"Sn": -3.41, "Mg": -4.88}, "in_equilibrium_with": ["the phases into which the crystal would decompose, in its place", "O₂ gas at 1000 K and 1 bar", "solid SnO₂ from the Materials Project", "solid Mg₂SnO₄ from Alexandria"], "adds_to_formation_energy_eV": 1.7}, "unpaired_electrons": {"+2": 0, "+1": 1}}, "ground_state": {"method": "r²SCAN", "program": "our DFT code", "energy_above_hull_meV_per_atom": 9, "magnetic_order": "none"}, "notes_on_the_results": {"notes": ["Aligned by the mean electrostatic potential, HSE06's valence-band top lies 0.79 eV below r²SCAN's, and its conduction-band bottom 0.18 eV above r²SCAN's, whose gap is 3.54 eV with the supercell's settings. These values leave out spin–orbit coupling, which hardly changes the ground state's gap. Unless it is said below, a deep level stays put while those edges move, so its depth changes by that edge's shift.", "The formation energies and levels are from single points in our DFT code with r²SCAN, at the same k-point, on the structures that VASP relaxed: the perfect cell's and the defect's at charges of +2, +1 and 0, and also as the trapped electron distorts it. The elements' energies are our DFT code's too, as the chemical potentials are. The structures, the spins, the orbitals that decide which states count, the band masses and the relaxation that follows a capture are VASP's. So are r²SCAN's own gap and band edges above.", "It isn't known whether the defect can turn negative.", "At a charge of +2, it has 6 O at 2.04 to 2.14 Å, where Mg had 6 O at 2.06 to 2.19 Å. At a charge of +1 the defect has the localised electron. 36% of its orbital is on one Sn, with 29% in all on three O nearby. The Sn's 6 bonds to O, of 2.04 to 2.14 Å, lengthen by 0.11 Å.", "These energies put the crystal 9 meV per atom above its competing phases of other formulas, which is within the functional's error, so it is taken as level with them, which narrows the chemical potentials' range or fixes them.", "The following capture's numbers are only for information, and aren't settled, since the energy of one of its two charges isn't. At a charge of +1 the defect can capture a hole from the valence-band top, which frees 3.72 eV. The atoms then move, by 1.8 amu^½ Å in mass-weighted distance, and give 1.19 eV to phonons, so the emission peaks at 2.54 eV. Of that relaxation, 0.36 eV is the correction for the cell's size, mostly for the ions' polarisation beyond it. The motion and its forces are only those within the cell. By the forces that set off that motion, the phonons' mean energy is 65 meV, and so the Huang–Rhys factor is 18. That makes the band 0.65 eV wide at half its height in the cold, and 0.71 eV at 300 K. The two states' parabolas cross 1.4 eV up, which is the classical barrier to capture without light. Any error in HSE06's gap passes into these energies.", "These further numbers aren't settled. By r²SCAN's own states, at +2, +1 and 0, without the trapped one, the metastable (+1/0) lies 0.59 eV below the conduction-band bottom, and (+2/0) lies 0.35 eV below the conduction-band bottom. A carrier in a wide orbital is counted from its band edge there, and moves with it from r²SCAN to HSE06. The energy of so spread an electron depends on the cell. At its one k-point, the perfect crystal's lowest empty level lies 0.80 eV above the conduction-band bottom.", "At a charge of +1 the electron is loosely trapped. In our tests such ones came out up to 1.1 eV deeper than in HSE06, so that charge's energy and levels aren't settled. Whether a charge more negative than +1 is stable isn't known, since that turns on an energy that this method can't give.", "These numbers aren't settled, and are only for information. With the Fermi level at the valence-band top, the formation energy came out at −2.17 eV at a charge of +1 and 2.30 eV or less at 0. A bound isn't a run's energy, but that of the next charge with a weakly bound carrier added. A localised carrier's energy is from an orbital of the distorted cell without it, and moves with its band edge from r²SCAN to HSE06. Counted from the valence-band top, the runs put the level (+2/+1) at 3.72 eV.", "O₂ is taken as no richer than at 1000 K and 1 bar, and all else is at 0 K. With the Fermi level less than 2.95 eV above the valence-band top its energy is below zero, so it would form until it had pushed the Fermi level back.", "Only the nearest neighbours are listed, so longer bonds may be left out. HSE06 often makes so wide a gap too narrow, by a few tenths of an eV or, in the widest, by over 2 eV, so levels may lie further from one edge or both than is given, and one just inside the true gap may be missed. The edges' error also passes into the formation energies of charged states, and of those with a shallow or localised carrier."]}, "run_times": {"this_property": ["Our DFT code, r²SCAN single point, 6 runs: from 7 s (10 atoms, 98 k-points) to 1.8 min (80 atoms, 1 k-point, spin-polarised, charged cell) on 4 vCPUs (Intel Xeon), summing to 5.7 min.", "Our DFT code, HSE06 single point with band energies (10 atoms, 4×4×4 k-mesh, bands at 2 k-points): 11 s on 16 vCPUs (AMD EPYC).", "Our DFT code, r²SCAN single point with band energies, 2 runs (10 atoms, 196 k-points): 7 s (bands at 4 k-points) and 11 s (bands at 18 k-points) on 4 vCPUs (Intel Xeon).", "Our DFT code, r²SCAN DFPT Γ-point phonons, permittivity and Born charges with their ground state (10 atoms, 98 k-points, further k-points of its own for the field's response): 9 s on 16 vCPUs (AMD EPYC).", "pydefect, finite-size charge corrections, 14 runs: 2 to 4 s each on 4 vCPUs (AMD EPYC), summing to 36 s.", "Its runs, timed or not, include those on the perfect crystal, and any on an element, but not those behind its hull of competing phases."]}}